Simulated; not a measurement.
{"formula": "Ba3Ag2Zn2P4", "space_group": "P-3m1", "property": "Bader charges", "method": {"name": "r²SCAN+rVV10, with Bader's analysis of the density", "program": "our DFT code", "known_error": "In our tests on over 100 crystals, our DFT code's and VASP's mean charges of an element differed by 0.01 e in the median, and by about 0.3 e at most, in perchlorates, where our DFT code's match a calculation with all the electrons."}, "notes": ["Sites are numbered by element in the order of the structure's list, and are given only where an element's atoms differ by 0.05 e or more.", "A Bader charge is not an oxidation state: in a salt it's usually smaller, and in an alloy it also counts how the atoms share the space.", "Our own script averages the atoms' charges, and gives any maximum of the density on a bond between two like atoms of a non-metal or metalloid to those atoms.", "Electrons between the atoms, as in an electride, count as an atom's unless the density has a maximum there."], "caution": "The crystal's structure or ground state is in some doubt; see the notes after the results.", "values": {"mean_charges_e": {"Ba": 1.33, "Ag": -0.17, "Zn": 0.61, "P": -1.21}, "charges_of_unlike_sites_e": {"P1": -1.28, "P2": -1.15}, "mean_basin_volumes_Å3": {"Ba": 26.1, "Ag": 21.9, "Zn": 16.2, "P": 28.0}}, "structure": {"cell": {"a": 4.35, "c": 16.264}, "sites": [["Ba", "1a", 0, 0, 0], ["Ba", "2c", 0, 0, 0.2795], ["Ag", "2d", "1/3", "2/3", 0.1402], ["Zn", "2d", "1/3", "2/3", 0.5554], ["P", "2d", "1/3", "2/3", 0.405], ["P", "2d", "1/3", "2/3", 0.8609]], "relaxed_in": "r²SCAN+rVV10", "starting_structure": "a calculated one from the Open Quantum Materials Database"}, "ground_state": {"method": "r²SCAN+rVV10", "program": "our DFT code", "energy_above_hull_meV_per_atom": 55, "magnetic_order": "none"}, "notes_on_the_results": {"notes": ["The remaining notes are on the crystal's structure and ground state.", "The ground state's bands, in r²SCAN+rVV10, touch or overlap only slightly, and that functional can close a real gap."]}, "run_times": {"this_property": ["Our DFT code, r²SCAN+rVV10 single point with Bader charges (11 atoms, 441 k-points): 11 s on 16 vCPUs (AMD EPYC)."]}}